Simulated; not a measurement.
{"formula": "K2MgH4", "space_group": "I4/mmm", "property": "lattice thermal conductivity", "of": {"temperature_K": 600}, "method": {"name": "the phonons' Boltzmann equation with three-phonon, four-phonon and isotope scattering, and wave-like tunnelling between branches, on forces from r²SCAN", "program": "The DFT code, phono3py 4.13 and FourPhonon 1.3, with our own scripts for the force constants", "known_error": "In our tests near 300 K, some in PBEsol, crystals that were too anharmonic for this method or had imaginary modes came out at 0.3 to 4 times the measured value."}, "notes": ["Wavevectors q are in the reciprocal axes of the conventional cell.", "The remaining notes are on the crystal's structure and ground state.", "The gap in r²SCAN is typically 20 to 30% too narrow, by our tests."], "caution": "Some of these results are doubtful; see the notes after them.", "values": {"conductivity_W_per_m_K": null}, "structure": {"cell": {"a": 4.009, "c": 13.529}, "sites": [["K", "4e", 0, 0, 0.3558], ["Mg", "2a", 0, 0, 0], ["H", "4c", 0, 0.5, 0], ["H", "4e", 0, 0, 0.1479]], "relaxed_in": "r²SCAN", "starting_structure": "a measured one, of the deuterated compound, from the Crystallography Open Database"}, "ground_state": {"method": "r²SCAN", "program": "dft", "energy_above_hull_meV_per_atom": 0, "magnetic_order": "none"}, "notes_on_the_results": {"notes": ["The conductivity isn't settled, since at 600 K the calculated widths of its phonons are on average 10.4% of their frequencies, and we trust this perturbation theory only up to 8%. The fitted force constants give no imaginary phonon.", "The solution itself came to 3.56 W/(m K), as a mean over directions. That and the figures below may be far off, and count as no values. In our tests, crystals that were too anharmonic mostly came out at 0.4 to 0.9 times their measured conductivities, but CuI at 4 times. The force constants were fitted to the forces in 98 randomly displaced supercells, with Born charges found by perturbation theory with r²SCAN.", "By direction, the solution came to 4.19 W/(m K) in the plane of a and b, and 2.31 along c.", "The heat capacity is 2.24 MJ/(m³ K). In displacements as large as classical thermal motion's, the cubic forces are 29% of the harmonic ones. The strongest bonds set that figure, which says little of a loosely held atom. Over all the modes, most of which carry little heat, the phonons' widths are on average 10.4% of their frequencies. Four-phonon collisions make 14% of the scattering of those that carry the heat.", "Half of the heat is carried by phonons below 63 cm⁻¹, and nine tenths below 209, in a spectrum that reaches 1355 and whose widest gap runs from 282 to 471. Half is carried by free paths of over 28 nm, in modes that hold 0.95% of the heat capacity. Half is carried by phonons that are faster than 3.1 km/s, and half by those that live longer than 7.6 ps. These medians follow whichever modes still carry the heat, so more scattering can raise them.", "By frequency, in steps of 100 cm⁻¹ from zero, the shares of the heat are 79, 10, 5, 0, 0 and 2%, with 4% above 600. By branch, counted from the lowest at each wavevector, the first 6 carry 32, 26, 26, 1, 3 and 2%, and the other 15 together 11%.", "These are the 8 modes with the largest shares of the heat on this mesh of 1,690 wavevectors, each with its number of equivalent wavevectors, its frequency, speed and lifetime, and their joint share: branch 3 at q = (1/13, 0, 1/5), ×8, 43 cm⁻¹, 5.2 km/s, 24 ps, 5.8%; branch 1 at q = (1/13, 0, 0), ×4, 20 cm⁻¹, 3.2 km/s, 43 ps, 2.6%; branch 3 at q = (1/13, 0, 0), ×4, 36 cm⁻¹, 5.5 km/s, 13 ps, 2.3%; branch 3 at q = (1/13, 1/13, 1/5), ×8, 58 cm⁻¹, 5.4 km/s, 8.6 ps, 2.1%; branch 2 at q = (0, 0, 1/5), ×2, 15 cm⁻¹, 3.0 km/s, 110 ps, 1.9%; branch 1 at q = (0, 0, 1/5), ×2, 15 cm⁻¹, 3.0 km/s, 110 ps, 1.9%; branch 3 at q = (2/13, 1/13, 1/5), ×16, 83 cm⁻¹, 4.8 km/s, 5.5 ps, 1.8%; branch 1 at q = (2/13, 1/13, 0), ×8, 46 cm⁻¹, 3.4 km/s, 20 ps, 1.6%. The modes nearest Γ also stand for the longer waves that the mesh misses, so their shares, and those of the lowest frequencies, depend on the mesh.", "It would be 17% higher without four-phonon scattering, 1% higher with one isotope of each element, and 2% lower by relaxation times, which treat every collision as resisting the flow. Tunnelling between modes gives 11% of it, or 0.40 W/(m K), which is left out of the shares of the heat above. Our own correction for the longest sound waves, which phono3py's mesh samples poorly, gives 9% of the conductivity. In grains of 100 nm, whose walls scatter every phonon, it is 2.72 W/(m K), or 76% as much. That includes 0.40 W/(m K) of tunnelling, which was calculated again with the walls' scattering added to the modes' widths. Of the heat in those grains, tunnelling aside, half is carried below 73 cm⁻¹ and nine tenths below 248, and the lowest three branches carry 78%. With tunnelling, the conductivity within such a grain is 3.28 W/(m K) along a, 3.28 along b and 1.59 along c. Tunnelling isn't calculated again for the mean values without four-phonon scattering and with one isotope of each element, but is held at 0.40 W/(m K).", "By the fitted force constants, the lowest optical mode at Γ is 114 cm⁻¹, moving the atoms mostly perpendicular to c, with 100% of its kinetic energy on K; and the lowest mode of the waves that double the cell, at the zone-boundary point q = (0, 0, 1), is 52 cm⁻¹, moving the atoms mostly perpendicular to c, with 73% of its kinetic energy on K and 24% on Mg. A mode can be low because its atoms are heavy, so these shares needn't show which atom is held most loosely.", "At 600 K its phonons are strongly damped. Heat then also shifts their frequencies, which is left out, and can change the value by a third or more. Hydrogen's zero-point motion is large, and its effect on the force constants is left out. In our test, r²SCAN gave LiH 1.5 times its measured conductivity, and NaH 3 times a pressed pellet's.", "A separate calculation of its harmonic spectrum, by frozen waves, found no imaginary mode at its own wavevectors."]}, "run_times": {"this_property": ["Drawing of randomly displaced supercells: 1 s on 4 vCPUs (AMD EPYC).", "r²SCAN single point, 96 runs: from 6 s (21 atoms, 18 k-points) to 20 s (35 atoms, 12 k-points) on 4 vCPUs, summing to 17 min.", "r²SCAN single point, 6 runs: from 5 s (21 atoms, 48 k-points) to 10 s (35 atoms, 36 k-points) on 16 vCPUs (AMD EPYC), summing to 45 s.", "r²SCAN DFPT permittivity and Born charges with their ground state (7 atoms, 100 k-points, further k-points of its own for the field's response): 11 s on 4 vCPUs (AMD EPYC).", "phono3py and FourPhonon, phonon Boltzmann transport with three-phonon scattering and randomly sampled four-phonon processes, after a fit of force constants to given forces (7 atoms, 1,690 three-phonon q-points): 3.9 min on 16 vCPUs (AMD EPYC).", "Together these used 2.4 vCPU-hours."]}}